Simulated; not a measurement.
{"formula": "La0.5Y0.5VO4", "space_group": "I4_1/amd", "property": "random alloy", "of": {"alloy": "La1-xYxVO4", "x": 0.5}, "method": {"name": "r²SCAN on a special quasirandom cell of 96 atoms, at 0 K and without the entropy of mixing; the gap is HSE06's without spin–orbit coupling, self-consistent on one k-point, plus what a dense mesh adds in the end members, and with degenerate band edges averaged", "program": "The DFT code, and icet 4.0 for the arrangement", "known_error": "In our tests on 35 oxides of early transition metals to which it gave over 4 eV, HSE06's gap was always wider than the measured one, mostly an edge of absorption, by 1.0 eV on average; in 15 alloys, mostly of tetrahedral semiconductors, its bowing was 0.2 eV off on average."}, "notes": ["A point with no name holds a band edge of an end member, and in the alloy may lie on a valley's slope.", "In our tests two codes' mixing energies differed by up to 1.3 meV per atom, which here would be 0.03 eV in the interaction parameter.", "The distances are means over each shared site's 8 nearest atoms.", "Coordinates of k are in the reciprocal axes of the conventional cell."], "caution": "Some of these results are doubtful; see the notes after them.", "values": {"band_gap_eV": 4.52, "band_gap_with_spin_orbit_eV": 4.52, "gap_type": null, "valence_top_at": "Γ", "conduction_bottom_at": "Γ", "gaps_to_the_conduction_edge_at_other_points_eV": {"near k = (0, 0, 0.19)": 4.65}, "bowing_at_this_x_eV": 0.13, "end_members_gaps_in_this_structure_eV": {"LaVO4": 4.58, "YVO4": 4.49}, "mixing_energy_meV_per_atom": 11.4, "interaction_parameter_eV_per_shared_site": 0.274, "formation_energy_eV_per_atom": -3.279, "density_g_per_cm3": 4.45, "volume_Å3_per_atom": 14.25, "volume_above_vegards_law_percent": 0.1, "mean_nearest_neighbour_distances_Å": {"La–O": 2.49, "Y–O": 2.4}}, "structure": {"origin_choice": 2, "cell": {"a": 7.299, "c": 6.418}, "sites": [[{"La": 0.5, "Y": 0.5}, "4a", 0, 0.75, 0.125], ["V", "4b", 0, 0.25, 0.375], ["O", "16h", 0, 0.0695, 0.2054]], "relaxed_in": "r²SCAN", "starting_structure": "one between the relaxed LaVO4 and YVO4, both begun in the structure of LaVO4, which is a calculated one from the Materials Project"}, "ground_state": {"method": "r²SCAN", "program": "dft", "energy_above_hull_meV_per_atom": 11}, "notes_on_the_results": {"notes": ["The direct and indirect gaps are too close to tell which is the smaller.", "The structure is the supercell's average, in LaVO4's symmetry, and the atoms lie up to 0.13 Å from its sites. A learned potential took the relaxation's first steps, and DFT finished it.", "The formation energy is relative to double hcp La, hcp Y (ferromagnetic in r²SCAN, unlike the real metal; the moments lower it by about 40 meV per atom), bcc V and O₂ molecules.", "The LaVO₄ on the hull lies 10 meV per atom below a measured form, which is in space group P2_1/c (COD 2300278).", "Another structure of this formula, one built by analogy with a form of GdYV₂O₈, in space group I-4m2, lies 6 meV per atom above the crystal."]}, "run_times": {"this_property": ["r²SCAN single point, 6 runs (12 atoms): from 4 s (6×6×6 k-mesh) to 9 s (4×4×4 k-mesh) on 4 vCPUs (AMD EPYC), summing to 41 s.", "r²SCAN relaxation, 2 runs (12 atoms, 6 steps): 5 s (45 k-points) and 12 s (4×4×4 k-mesh) on 4 vCPUs (AMD EPYC).", "r²SCAN relaxation (96 atoms, 2×2×2 k-mesh, 4 steps): 58 s on 16 vCPUs (AMD EPYC).", "r²SCAN single point with band energies, 7 runs (12 atoms): from 5 s (45 k-points, bands at 22 k-points) to 10 s (4×4×4 k-mesh, bands at 60 k-points) on 4 vCPUs (AMD EPYC), summing to 48 s.", "r²SCAN single point with band energies (96 atoms, 1 k-point, bands at 6 k-points): 28 s on 16 vCPUs (AMD EPYC).", "The learned potential PET-OMat, first guess at the structure, which DFT may not use (12 atoms): 12 s on 4 vCPUs (AMD EPYC).", "The learned potential PET-MAD, relaxations of the shaken end members, with the choice of their supercell (96 atoms): 53 s on 4 vCPUs (Intel Xeon).", "HSE06 single point with band energies, 4 runs (12 atoms, bands at 3 k-points): from 13 s (32 k-points) to 24 s (2×2×2 k-mesh) on 16 vCPUs (AMD EPYC), summing to 76 s.", "icet and the learned potential PET-MAD, search for a special quasirandom structure, and its relaxation to start DFT from (96 atoms): 49 s on 4 vCPUs (Intel Xeon).", "r²SCAN+SOC single point with band energies, 2 runs (12 atoms, 2×2×2 k-mesh, bands at 3 k-points): 8 to 10 s each on 4 vCPUs (AMD EPYC).", "HSE06 single point with unfolded bands (96 atoms, 1 k-point, bands at 3 k-points): 20 min on 16 vCPUs (AMD EPYC).", "Together these used 6.3 vCPU-hours.", "Its runs, timed or not, include those on its pure end members."]}}